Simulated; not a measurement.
{"formula": "Ag2Au5Zn", "space_group": "I4/mmm", "property": "relaxed structure and formation energy", "method": {"name": "r²SCAN", "program": "dft", "known_error": "On alloys and other crystals with few anions or none in our tests, it missed measured formation enthalpies by 0.05 eV per atom and volumes by 1.5% on average. Its competing phases and elements may have used any of our builds. Put on one zero, their energies agreed within 0.13 meV per atom in nine of ten, but about one magnetic run in fifty ended in another state."}, "notes": ["A learned potential took the relaxation's first steps, and DFT finished it. No distortion of lower symmetry was looked for, except any that an order of spins or orbitals brings, so the crystal may be unstable against one.", "The values with spin–orbit coupling rest on a further run, with no atom moved. All the others leave it out.", "The hull is built from a list of measured and predicted phases of these elements, in the same method. Most of those were relaxed by a learned potential and then loosely by DFT, which in a few left the potential's cell as it was.", "In our tests the cohesive energies of 22 transition metals missed by 0.4 eV per atom on average, and a compound carries its elements' errors in proportion.", "The states at the Fermi level are averaged over about 0.1 eV.", "A label such as Au1 counts that element's sites, in the structure's order.", "The formation energy is relative to fcc Ag, fcc Au and hcp Zn.", "Our list of phases has no other structure of this formula, so none was compared."], "values": {"formation_energy_eV_per_atom": -0.102, "energy_above_hull_meV_per_atom": 11, "cohesive_energy_eV_per_atom": 3.14, "band_gap_eV": 0.0, "states_at_fermi_level_per_eV_per_atom": 0.29, "unenhanced_sommerfeld_coefficient_mJ_per_K2_per_mol_of_atoms": 0.68, "density_g_per_cm3": 15.45, "volume_Å3_per_atom": 17.01, "magnetic_order": "none", "formation_energy_with_spin_orbit_eV_per_atom": -0.106, "band_gap_with_spin_orbit_eV": 0.0, "states_at_fermi_level_with_spin_orbit_per_eV_per_atom": 0.3, "dimensions_of_bonding": 3, "is_polar": false, "nearest_neighbours_Å": {"Au–Au": 2.86, "Au–Zn": 2.86, "Ag–Ag": 2.87}, "neighbours": {"Ag": "4 Ag at 2.87 Å and 8 Au (4 at 2.91 and 4 at 2.95 Å) [cuboctahedron]", "Au1": "8 Au at 2.86 Å and 4 Zn at 2.87 Å [cuboctahedron]", "Au2": "6 Au (2 at 2.86 and 4 at 2.87 Å), 2 Zn at 2.86 Å and 4 Ag (2 at 2.91 and 2 at 2.95 Å) [cuboctahedron]", "Zn": "12 Au (8 at 2.86 and 4 at 2.87 Å) [cuboctahedron]"}, "lowest_mixture_of_other_formulas": [{"formula": "AgAu", "space_group": "P4/mmm", "share_of_atoms": 0.5, "formation_energy_eV_per_atom": -0.079, "structure_is_by_analogy": true}, {"formula": "Au3Zn", "space_group": "Cmce", "share_of_atoms": 0.5, "formation_energy_eV_per_atom": -0.149, "structure_is_from": "the Materials Project"}], "energy_above_that_mixture_meV_per_atom": 11}, "structure": {"cell": {"a": 4.059, "c": 16.525}, "sites": [["Ag", "4e", 0, 0, 0.2482], ["Au", "2a", 0, 0, 0], ["Au", "8g", 0, 0.5, 0.122], ["Zn", "2b", 0, 0, 0.5]], "relaxed_in": "r²SCAN", "before_relaxation": {"source": "a calculated one from the Alexandria database", "space_group": "I4/mmm", "cell": {"a": 4.107, "c": 16.69}, "sites": [["Ag", "4e", 0, 0, 0.2481], ["Au", "2a", 0, 0, 0], ["Au", "8g", 0, 0.5, 0.1223], ["Zn", "2b", 0, 0, 0.5]]}}, "notes_on_the_results": {"notes": ["The relaxed crystal is itself among the listed phases, one from Alexandria.", "No lower state came from starting with parallel spins."]}, "run_times": {"relaxation_and_ground_state": ["The learned potential PET-MAD, first guess at the structure, which DFT may not use (8 atoms): 11 s on 4 vCPUs (AMD EPYC).", "r²SCAN single point, 5 runs (8 atoms): from 6 s (64 k-points, spin-polarised) to 18 s (675 k-points) on 4 vCPUs (AMD EPYC), summing to 55 s.", "r²SCAN relaxation, 2 runs (8 atoms): 10 s (675 k-points, 4 steps) and 11 s (400 k-points, 6 steps) on 16 vCPUs (AMD EPYC).", "r²SCAN single point with band energies (8 atoms, 400 k-points, bands at 157 k-points): 24 s on 4 vCPUs (AMD EPYC).", "r²SCAN single point with density of states (8 atoms, 147 k-points, 1,176-point k-mesh for the density of states): 13 s on 4 vCPUs (AMD EPYC).", "r²SCAN+SOC single point with density of states (8 atoms, 147 k-points, 1,176-point k-mesh for the density of states): 18 s on 16 vCPUs (AMD EPYC).", "Together these used 17 vCPU-minutes."]}}